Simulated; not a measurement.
{"formula": "CH4EuNaO7P2", "space_group": "P2_1/c", "property": "Mössbauer parameters", "of": {"nucleus": "151Eu"}, "method": {"name": "r²SCAN+rVV10", "program": "dft", "known_error": "In our tests its isomer shifts missed 26 measured ones by 1.3 mm/s on average, of a range of 14."}, "notes": ["The parameters are for atoms at rest. Velocities are for the γ ray of 21.54 keV. The coupling is eQVzz, for the ground level's tabulated quadrupole moment Q of +903 mb (Stone, IAEA, INDC(NDS)-0833, 2021).", "The isomer shift is against EuF₃, from the density at the nucleus by a straight line that is fitted to the measured shifts of 26 sites. It spreads the shifts of Eu(II) about half as widely again as they are measured. For Eu(III) it has held only in oxides and a fluoride. Beside Cl and Br, r²SCAN left that ion partly divalent, and its shift 4 mm/s too low. We haven't compared this nucleus's calculated couplings with measured ones.", "Spin–orbit coupling is left out, which can move the gradients at and beside Eu. In our tests it moved some heavy elements' by next to nothing, and Bi's in Bi₂Se₃ by over half.", "The gradients are those of the magnetic state, whose order, uneven filling of the orbitals or slight distortion can give a site a gradient or an asymmetry that the structure's symmetry forbids.", "The line was fitted to shifts from −13.6 to +0.8 mm/s, so one outside that range may be further off.", "The remaining notes are on the crystal's structure and ground state.", "r²SCAN puts Eu's filled 4f levels too high, which narrows the gap of a compound of divalent Eu or closes it, and its volume can be 5% too small. It also binds trivalent Eu too weakly, by about 0.6 eV for each Eu atom beyond its usual error, in our test against measurement.", "Beside the open 4f shell of trivalent Ce, Eu or Yb, the gap in r²SCAN+rVV10 usually opens at the 4f levels, and was 4 to 8 times too narrow in our tests on five oxides.", "r²SCAN+rVV10 can choose the wrong magnetic order, or give one to a crystal that really has none."], "caution": "The crystal's structure or ground state is in some doubt; see the notes after the results.", "values": {"sites": {"Eu": {"isomer_shift_mm_per_s": 1.2, "quadrupole_coupling_mm_per_s": null}}}, "structure": {"cell": {"a": 6.665, "b": 14.862, "c": 6.661, "beta": 90.67}, "sites": [["Na", "4e", 0.1909, 0.0311, 0.1328], ["Eu", "4e", 0.3248, 0.5971, 0.1035], ["H", "4e", 0.0019, 0.1907, 0.2552], ["H", "4e", 0.1319, 0.7109, 0.433], ["H", "4e", 0.1884, 0.2069, 0.8929], ["H", "4e", 0.32, 0.2462, 0.6813], ["C", "4e", 0.2947, 0.1876, 0.7766], ["P", "4e", 0.1772, 0.1001, 0.6308], ["P", "4e", 0.4662, 0.6599, 0.6066], ["O", "4e", 0.0046, 0.6408, 0.9726], ["O", "4e", 0.0626, 0.6626, 0.36], ["O", "4e", 0.1314, 0.0209, 0.7714], ["O", "4e", 0.3265, 0.0627, 0.4746], ["O", "4e", 0.3523, 0.5987, 0.7482], ["O", "4e", 0.3605, 0.7498, 0.0701], ["O", "4e", 0.4915, 0.1126, 0.0929]], "relaxed_in": "r²SCAN+rVV10", "starting_structure": "a measured one from the Crystallography Open Database"}, "ground_state": {"method": "r²SCAN+rVV10", "program": "dft", "energy_above_hull_meV_per_atom": 64, "magnetic_order": "ferromagnetic", "kind_of_order_is_decided_in_this_method": false}, "notes_on_the_results": {"notes": ["At Eu the calculation gives a quadrupole coupling eQVzz of −6.37 mm/s, from Vzz = −5.07 at 82° to its shortest bond (to O) and η = 0.64, with Vzz in 10²¹ V/m².", "No quadrupole coupling is given as a value, since the f shell isn't half full, and this calculation can't be relied on for which of its orbitals are filled.", "No hyperfine field is given, since in our tests at Eu and Gd its contact part was 3 to 8 times the whole measured field.", "The remaining notes are on the crystal's structure and ground state.", "Its Eu has a moment of about 6 μB, which marks it as trivalent, or nearly so. The real trivalent ion has no moment in its ground state, since its orbital moment, which is left out here, cancels its spin. r²SCAN+rVV10 also puts its one empty majority-spin 4f level at or just above the Fermi level, which closes any real gap or makes it far too narrow.", "The magnetic order is undecided, since the lowest states are too close to rank with confidence.", "The gap depends on the order: in r²SCAN+rVV10 and on the same k-points, another state, with opposed spins and no net moment, has a gap that is 0.05 eV wider."]}, "run_times": {"this_property": ["r²SCAN+rVV10 single point with electric field gradients (64 atoms, 64 k-points, spin-polarised): 5.3 min on 16 vCPUs (AMD EPYC)."]}}